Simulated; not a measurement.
{"formula": "Y3RhIr2Zn2In", "space_group": "Amm2", "property": "Bader charges", "method": {"name": "r²SCAN, with Bader's analysis of the density", "program": "our DFT code", "known_error": "In our tests on over 100 crystals, our DFT code's and VASP's mean charges of an element differed by 0.01 e in the median, and by about 0.3 e at most, in perchlorates, where our DFT code's match a calculation with all the electrons."}, "notes": ["A Bader charge is not an oxidation state: in a salt it's usually smaller, and in an alloy it also counts how the atoms share the space.", "Our own script averages the atoms' charges, and gives any maximum of the density on a bond between two like atoms of a non-metal or metalloid to those atoms.", "Electrons between the atoms, as in an electride, count as an atom's unless the density has a maximum there.", "The values leave out spin–orbit coupling."], "structure": {"cell": {"a": 3.886, "b": 12.571, "c": 7.236}, "sites": [["Y", "2a", 0, 0, 0], ["Y", "4d", 0, 0.2084, 0.3983], ["Rh", "2a", 0, 0, 0.6135], ["Ir", "4e", 0.5, 0.1682, 0.1002], ["Zn", "4e", 0.5, 0.1272, 0.7276], ["In", "2b", 0.5, 0, 0.3573]], "relaxed_in": "r²SCAN", "starting_structure": "a calculated one from the Open Quantum Materials Database"}, "values": {"mean_charges_e": {"Y": 1.7, "Rh": -1.29, "Ir": -1.92, "Zn": -0.04, "In": 0.12}, "mean_basin_volumes_Å3": {"Y": 14.9, "Rh": 22.7, "Ir": 28.2, "Zn": 16.3, "In": 20.4}}, "ground_state": {"method": "r²SCAN", "program": "our DFT code", "energy_above_hull_meV_per_atom": 25, "magnetic_order": "none"}, "run_times": {"this_property": ["Our DFT code, r²SCAN single point with Bader charges (9 atoms, 540 k-points): 68 s on 4 vCPUs (Intel Xeon)."]}}